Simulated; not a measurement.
{"formula": "Ba2InSnTe5", "space_group": "Cmc2_1", "property": "band gap", "method": {"name": "HSE06, without phonons or spin–orbit coupling, but for the values that name the coupling", "program": "dft", "known_error": "In our tests HSE06 closed several narrow gaps, of up to 0.3 eV, and an optical one of 0.75 eV. A zero can also be false where the real crystal has a lower symmetry."}, "notes": ["The calculation keeps the crystal's symmetry, so it could miss a gap that needs orbitals or charges to order, or atoms to pair."], "structure": {"cell": {"a": 4.611, "b": 20.685, "c": 13.63}, "sites": [["Ba", "4a", 0, 0.1121, 0], ["Ba", "4a", 0, 0.1247, 0.3783], ["In", "4a", 0, 0.432, 0.238], ["Sn", "4a", 0, 0.2229, 0.6624], ["Te", "4a", 0, 0.0488, 0.6234], ["Te", "4a", 0, 0.2804, 0.0161], ["Te", "4a", 0, 0.303, 0.3173], ["Te", "4a", 0, 0.36, 0.6865], ["Te", "4a", 0, 0.5002, 0.412]], "relaxed_in": "r²SCAN+rVV10", "starting_structure": "a calculated one from the Alexandria database"}, "values": {"band_gap_eV": 0.0, "band_gap_with_spin_orbit_eV": 0.0}, "ground_state": {"method": "r²SCAN+rVV10", "program": "dft", "energy_above_hull_meV_per_atom": 20, "band_gap_eV": 0.0, "band_gap_with_spin_orbit_eV": 0.0, "magnetic_order": "none"}, "notes_on_the_results": {"notes": ["When HSE06 is made self-consistent with spin–orbit coupling, there is still no gap."]}, "run_times": {"this_property": ["HSE06 single point with band energies (18 atoms, 24 k-points, bands at 9 k-points): 1.7 min on 32 vCPUs (Intel Xeon).", "r²SCAN+SOC single point with band energies (18 atoms, 81 k-points, with a search for the band edges over many further k-points): 8.4 min on 16 vCPUs (Intel Xeon).", "HSE06+SOC single point with band energies (18 atoms, 24 k-points, bands at 4 k-points): 40 min on 8 vCPUs (Intel Xeon).", "r²SCAN single point (18 atoms, 20 k-points): 40 s on 4 vCPUs (Intel Xeon).", "r²SCAN single point (18 atoms, 144 k-points): 38 s on 16 vCPUs (Intel Xeon).", "r²SCAN single point with band energies (18 atoms, 80 k-points, bands at 99 k-points): 64 s on 16 vCPUs (Intel Xeon).", "Together these used 9.0 vCPU-hours."]}}